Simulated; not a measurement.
{"formula": "Ti4TaCo5", "space_group": "P4/mmm", "property": "magnetic ground state among collinear orders", "method": {"name": "r²SCAN", "program": "dft", "known_error": "On metals of V to Ni other than oxides and halides in our tests, it told rightly whether a magnet has a net moment or is an antiferromagnet in 82 of 96, made strong magnets' net moments 14% too large on average, and gave moments to 13 of 22 that have no magnetic order. Its competing phases and elements may have used any of our builds. Put on one zero, their energies agreed within 0.13 meV per atom in nine of ten, but about one magnetic run in fifty ended in another state."}, "notes": ["The moments are spins alone, and a site's is that within a sphere whose radius is about 0.4 of its atom's shortest bond.", "A label such as Ti1 counts that element's sites, in the structure's order.", "The values with spin–orbit coupling rest on a further run, with no atom moved and the spins started along c. All the others leave it out.", "The polarisation is averaged over about 0.1 eV.", "Moments that are too large can reverse the polarisation's sign, as they do in iron.", "r²SCAN puts the magnetic metals Cr, Fe and Co too low in energy beside many of their compounds, so one that has been made can seem unstable, most of all where that element is among its competing phases.", "In our tests r²SCAN made most magnetic metals' net moments too large, a few by over half. A weak moment can be several times too large, and even a large one may not be real."], "caution": "Some of these results are doubtful; see the notes after them.", "values": {"magnetic_order": "ferromagnetic", "kind_of_order_is_decided_in_this_method": true, "net_moment_μB_per_formula_unit": 5.48, "magnetisation_T": 0.47, "site_moments_μB": {"Ti1": -0.22, "Ti2": -0.29, "Ta": 0.17, "Co1": 1.42, "Co2": 1.54, "Co3": 1.41}, "spin_polarisation_at_fermi_level_percent": 66, "with_spin_orbit": {"sizes_of_spin_moments_μB": {"Ti": 0.25, "Ta": 0.18, "Co": {"from": 1.4, "to": 1.54}}, "net_spin_moment_μB_per_formula_unit": 5.53}, "without_it_on_the_same_k_points": {"sizes_of_spin_moments_μB": {"Ti": 0.25, "Ta": 0.18, "Co": {"from": 1.4, "to": 1.55}}, "net_spin_moment_μB_per_formula_unit": 5.53}, "list_of_orders": [{"order": "parallel spins", "energy_meV_per_magnetic_atom": 0}, {"order": "spins opposed in none of the Co2–Co3 pairs at 2.96 Å, none of the Co1–Co3 pairs at 2.97 Å, none of the Co1–Co1 pairs at 3.01 Å and all of the Co2–Co2 pairs at 3.16 Å", "energy_meV_per_magnetic_atom": 20}, {"order": "spins opposed in all of the Co2–Co3 pairs at 2.96 Å, none of the Co1–Co3 pairs at 2.97 Å, none of the Co1–Co1 pairs at 3.01 Å and none of the Co2–Co2 pairs at 3.16 Å", "energy_meV_per_magnetic_atom": 22}]}, "structure": {"cell": {"a": 3.005, "c": 15.039}, "sites": [["Ti", "2g", 0, 0, 0.2033], ["Ti", "2g", 0, 0, 0.401], ["Ta", "1a", 0, 0, 0], ["Co", "1d", 0.5, 0.5, 0.5], ["Co", "2h", 0.5, 0.5, 0.1052], ["Co", "2h", 0.5, 0.5, 0.3022]], "relaxed_in": "r²SCAN", "starting_structure": "a calculated one from the Alexandria database"}, "ground_state": {"method": "r²SCAN", "program": "dft", "energy_above_hull_meV_per_atom": 4}, "notes_on_the_results": {"notes": ["By their coarse meshes of k-points, the list's energies can be several meV off.", "The opposed moments on Ti are too small to count in the order's name, and over 0.5 μB they would make it ferrimagnetic.", "This is the lowest state found from 27 collinear starts. The list's distances and energies, per Co, are from rougher runs with fewer k-points, on the structure relaxed from parallel spins. With the two compared states relaxed and with the full k-points, the best other state (spins opposed in all of the Co2–Co3 pairs at 2.96 Å, none of Co1–Co3 at 2.97 Å, none of Co1–Co1 at 3.01 Å and none of Co2–Co2 at 3.16 Å) lies 20 meV per Co higher. The list leaves out further states, from +35 up."]}}